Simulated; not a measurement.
{"formula": "YMg3Ni2", "space_group": "C2/m", "property": "electric field gradients and quadrupole couplings", "method": {"name": "r²SCAN", "program": "our DFT code", "known_error": "In our tests on 74 crystals, 83 quadrupole couplings of various elements lay typically 10% from the measured ones, and within 25% four times in five, though small ones can be far off."}, "notes": ["The gradients are for atoms at rest. Vzz is the tensor's principal value of largest size. A coupling is the size of eQVzz/h, for the isotope's tabulated quadrupole moment Q (Stone, IAEA, INDC(NDS)-0833, 2021). A site's number counts its element's sites in the structure's order."], "caution": "Some of these results are doubtful; see the notes after them.", "values": {"sites": {"Y": {"Vzz_1e21_V_per_m2": -3.79, "asymmetry": 0.76}, "Mg1": {"Vzz_1e21_V_per_m2": -1.05, "asymmetry": 0.37, "Vzz_axis": "towards a neighbouring Ni", "isotope": "25Mg", "quadrupole_coupling_size_MHz": 5.06, "highest_NQR_line_MHz": 1.48}, "Mg2": {"Vzz_1e21_V_per_m2": -1.05, "asymmetry": 0.21, "Vzz_axis": "towards a neighbouring Ni", "isotope": "25Mg", "quadrupole_coupling_size_MHz": 5.06, "highest_NQR_line_MHz": 1.51}, "Mg3": {"Vzz_1e21_V_per_m2": -1.19, "asymmetry": 0.76, "Vzz_axis": "at 13° to its shortest bond (to Ni)", "isotope": "25Mg", "quadrupole_coupling_size_MHz": 5.72, "highest_NQR_line_MHz": 1.57}, "Ni1": {"Vzz_1e21_V_per_m2": 1.49, "asymmetry": 0.07, "isotope": "61Ni", "quadrupole_coupling_size_MHz": 5.82, "highest_NQR_line_MHz": 2.91}, "Ni2": {"Vzz_1e21_V_per_m2": 3.87, "asymmetry": 0.33, "isotope": "61Ni", "quadrupole_coupling_size_MHz": 15.2, "highest_NQR_line_MHz": 7.71}}}, "structure": {"cell": {"a": 14.724, "b": 3.766, "c": 10.355, "beta": 123.12}, "sites": [["Y", "4i", 0.15, 0, 0.2281], ["Mg", "4i", 0.1501, 0, 0.7383], ["Mg", "4i", 0.4157, 0, 0.5498], ["Mg", "4i", 0.4189, 0, 0.08], ["Ni", "4i", 0.2293, 0, 0.043], ["Ni", "4i", 0.2332, 0, 0.5516]], "relaxed_in": "r²SCAN", "starting_structure": "a calculated one from the Alexandria database"}, "ground_state": {"method": "r²SCAN", "program": "our DFT code", "energy_above_hull_meV_per_atom": 76, "magnetic_order": "none"}, "notes_on_the_results": {"notes": ["The gradient at Ni1 and Ni2 is less sure than the known error says. In our repeats of gradients over 0.3 × 10²¹ V/m² that passed our other checks, our DFT code's and VASP's sizes differed by over a quarter at 17 of 48 sites of Ni and 12 of 44 of Ir, against 4% of all others.", "At Y, Ni1 and Ni2, a coarser mesh of k-points may change the gradient by up to a quarter, or by 0.04 × 10²¹ V/m² where it is small."]}, "run_times": {"this_property": ["Our DFT code, r²SCAN single point with electric field gradients, 2 runs (12 atoms): 15 s (400 k-points) and 19 s (800 k-points) on 16 vCPUs (AMD EPYC)."]}}